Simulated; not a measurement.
{"film": "amorphous In–Ga–Zn oxide (In:Ga:Zn = 1:3:6)", "defect": "one added H", "method": "Plane-wave PAW DFT in VASP 6.6.1, with the potentials In_d, Ga_d_GW, Zn, O and H, at 450 eV, in a periodic amorphous cell of about 72 metal atoms, made self-consistent at the one k-point (¼, ¼, ¼). Each run begins with a rough one in PBEsol, which in a charged cell gives a BRMIX warning, as it starts from neutral atoms. Every run is a single point at a structure that r²SCAN relaxed in our DFT code, in a cell that a learned potential had quenched. A defect's structure is a minimum from a search about one site. It needn't be the lowest there, nor its charge the stable one. The cell has one defect for about 100 O, and a uniform background cancels any charge. Its O are matched to the perfect film's by the least movement, which also names any vacant site, and a distance from the defect is from the nearest of that site and its H. r²SCAN and LAK are meta-GGAs, and HSE06 is a screened hybrid. A quadrupole coupling, as NMR sees it, is C_Q = eQV_zz/h, where V_zz is the largest principal value in size of the electric field gradient at the nucleus, with the atoms at rest and no spin. η is that tensor's asymmetry, from 0 to 1, and near 1 the sign of C_Q means little. Q is 2.85783 for ²H, −25.58 for ¹⁷O, 772 for ¹¹⁵In, 107 for ⁷¹Ga and 122 for ⁶⁷Zn, in mb (Pyykkö, Mol. Phys. 116, 1328, 2018), the last good to 8%. The cores are frozen, so their polarisation is left out. The atoms described are any H, any hydroxyl's O, the nearest metal to any H on metal and, where electrons are trapped, the nearby metal or pair of metals whose spheres gain most s electrons in r²SCAN. Beside an H, those must also match the metals that hold the electrons in our DFT code. If that leaves no O or no metal, the most changed one is added, which is that within 4 Å whose 1s level the defect moves most, up or down. In, Ga and Zn count as bonded to O within 2.65, 2.35 and 2.5 Å, and to H within 2.45, 2.2 and 2.25, and H to O within 1.3.", "film's_making": "The film is modelled by 8 cubic, periodic and stoichiometric cells of 154 atoms, with no surface and no hydrogen of their own. A learned potential cooled each from a melt, at 10 K/ps from 1,900 to 700 K, at no pressure. r²SCAN relaxed the cells to zero pressure, though a cube keeps a shear stress of about 1 GPa, and aged them: it put a vacancy (neutral, and +2) or a proton at each O, or a hydride beside each metal atom, relaxed, undid that and relaxed again, and kept any form that was over 0.04 eV lower with no O–O or metal–metal bond. A wider search can still find lower ones. A sputtered or ALD film isn't made so, and its structure may differ.", "known_errors": "Against PySCF's r²SCAN with all electrons in 11 small molecules, the gradients at In, Ga and Zn were on average 10 to 12% too small with the usual potentials, and 2 to 4% with semicore ones, which free the next s and p shells. With either they were about 4% too small at O, and 3% too large at H. In four cells of amorphous InGaZnO₄, semicore potentials raised In's by 10%, Ga's by 9% and Zn's by 4%. No value here is corrected for that. In five defects' cells with the usual potentials, a cutoff of 600 eV or four k-points moved an element's in r²SCAN by under 1% on average. No larger cell was tried, and no second code has repeated a film.", "lab_check": "Against seven measured couplings of Zn, Ga and O in crystalline oxides and hydroxides, r²SCAN's median miss was 20%, which misses our bar of 15%, LAK's 20% and HSE06's 18%. r²SCAN's were 20 to 26% too small at three Ga, 43% at the one Zn, and up to 17% too large at three O. With semicore potentials, which we tried afterwards, its median miss was 18%. We found none at In or H, or in a film.", "series": "Quadrupole couplings: added H atoms in amorphous In–Ga–Zn oxide (In:Ga:Zn = 1:3:6)", "cell": {"name": "cell 3, site 132", "atoms_with_no_defect": "In7 Ga21 Zn42 O84", "side_Å": 12.53, "film's_density_g/cm³": 5.44}, "charge": "−1", "hydrogen_is": "H on metal", "atoms_within_4_Å_of_the_defect_or_described_below,_by_their_numbers_in_this_cell,_xyz_in_Å": "H 154: 0.00 0.00 0.00; Ga 27: -0.07 -1.23 1.19; Zn 33: -0.67 1.64 -0.12; Ga 25: -1.07 -0.91 -1.71; O 122: -1.15 -2.05 -0.17; O 97: 1.27 2.04 0.20; O 132: 1.49 -0.46 1.88; O 79: -1.89 0.73 -1.44; Ga 10: 2.41 0.70 0.84; O 128: 0.55 -0.75 -2.55; O 77: -1.35 -0.70 2.37; O 101: 3.36 -0.22 -0.39; O 102: -1.59 2.82 1.19; In 6: 2.63 -0.86 -2.15; O 106: 0.64 -3.04 1.86; Zn 66: -3.14 -0.75 1.90; O 116: 2.17 -2.87 -1.20; O 114: -1.17 3.20 -1.68", "about_this_form": ["This form came from a search for H on metal, which usually isn't the lowest at this charge: in r²SCAN a hydroxyl beside a metal–metal bond is often lower."], "nuclei": [{"nucleus": "²H of atom 154", "is": "an H on metal", "neighbours_(and_how_many_O_each_metal_has)": "Ga at 1.71 Å (4 O), Zn at 1.77 Å (4 O); nearest O at 2.35 and 2.41 Å", "C_Q_MHz": {"r²SCAN": 0.054, "LAK": 0.056, "HSE06": 0.056}, "η": {"r²SCAN": 0.24, "LAK": 0.24, "HSE06": 0.23}}, {"nucleus": "¹⁷O of atom 97", "is": "the most changed O within 4 Å", "neighbours_(and_how_many_O_each_metal_has)": "Ga at 1.82 Å (4 O), Ga at 1.87 Å (4 O), Zn at 2.01 Å (4 O)", "from_the_defect_Å": 2.41, "in_the_perfect_film": "Ga at 1.84 Å (4 O), Ga at 1.86 Å (4 O), Zn at 1.94 Å (4 O)", "moved_from_there_Å": 0.07, "in_the_perfect_film_in_r²SCAN": {"C_Q_MHz": 5.57, "η": 0.05}, "C_Q_MHz": {"r²SCAN": 5.16, "LAK": 4.76, "HSE06": 5.39}, "η": {"r²SCAN": 0.17, "LAK": 0.19, "HSE06": 0.18}}, {"nucleus": "⁷¹Ga of atom 27", "is": "the nearest metal to an H on metal", "neighbours": "O at 1.82, 1.87, 1.92 and 2.06 Å; H at 1.71 Å; nearest metal Zn at 2.92 Å", "from_the_defect_Å": 1.71, "in_the_perfect_film": "O at 1.80, 1.81, 1.85 and 1.87 Å; nearest metal Ga at 3.01 Å", "moved_from_there_Å": 0.39, "in_the_perfect_film_in_r²SCAN": {"C_Q_MHz": 18.5, "η": 0.48}, "C_Q_MHz": {"r²SCAN": 13.5, "LAK": 13.5, "HSE06": 13.9}, "η": {"r²SCAN": 0.84, "LAK": 0.84, "HSE06": 0.87}}], "other_atoms_within_4_Å": {"columns": "the atom (and its neighbours), its distance from the defect in Å, C_Q in MHz in the perfect film in r²SCAN, the same here in r²SCAN, LAK and HSE06, and η here in r²SCAN", "rows": ["Zn 33 (4 O and 1 H, was 4 O) 1.77 31.7 22.9 23.5 23.5 0.34", "Ga 25 (4 O) 2.21 14.3 11.4 11.4 11.7 0.62", "O 122 (Ga3) 2.35 5.63 4.66 4.35 4.87 0.54", "O 132 (Ga2Zn) 2.44 5.51 4.39 4.06 4.58 0.94", "O 79 (Ga2Zn2, was Ga2Zn) 2.48 4.59 2.80 2.54 2.93 0.78", "Ga 10 (4 O) 2.64 19.4 16.2 16.2 16.6 0.22", "O 128 (InGaZn) 2.72 4.97 4.63 4.38 4.78 0.96", "O 77 (GaZn2) 2.81 3.82 4.31 4.00 4.53 0.39", "O 101 (InGaZn) 3.39 4.17 4.49 4.16 4.68 0.33", "O 102 (InZn3) 3.45 3.05 2.72 2.54 2.79 0.27", "In 6 (6 O) 3.50 -299 -300 -298 -316 0.25", "O 106 (Ga2Zn2, was Ga2Zn) 3.62 5.40 -4.19 -4.07 -4.32 0.69", "Zn 66 (3 O) 3.74 57.6 58.7 59.6 59.5 0.21", "O 116 (InGaZn2) 3.79 1.96 1.74 1.69 1.74 0.74", "O 114 (Ga2Zn2) 3.80 3.79 3.71 3.53 3.82 0.38"]}, "run_times": ["r²SCAN ground state, with core levels and field gradients, in VASP, 2 runs (154 to 155 atoms): 355 to 524 s each on 16 vCPUs (AMD EPYC).", "LAK ground state, with core levels and field gradients, in VASP (155 atoms): 527 s on 16 vCPUs (Intel Xeon).", "HSE06 ground state, with core levels and field gradients, in VASP (155 atoms): 3,272 s on 16 vCPUs (AMD EPYC)."]}